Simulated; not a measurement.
{"formula": "Li2Sr8B20O36(B2O5)(OH)2", "space_group": "P-1", "property": "Bader charges", "method": {"name": "r²SCAN, with Bader's analysis of the density", "program": "our DFT code", "known_error": "In our tests on over 100 crystals, our DFT code's and VASP's mean charges of an element differed by 0.01 e in the median, and by about 0.3 e at most, in perchlorates, where our DFT code's match a calculation with all the electrons."}, "notes": ["Sites are numbered by element in the order of the structure's list, and are given only where an element's atoms differ by 0.05 e or more.", "A Bader charge is not an oxidation state: in a salt it's usually smaller, and in an alloy it also counts how the atoms share the space.", "Our own script averages the atoms' charges, and gives any maximum of the density on a bond between two like atoms of a non-metal or metalloid to those atoms.", "The remaining notes are on the crystal's structure and ground state.", "The gap in r²SCAN is typically 20 to 30% too narrow, by our tests."], "values": {"mean_charges_e": {"Li": 0.9, "Sr": 1.69, "H": 0.56, "B": 2.43, "O": -1.62}, "charges_of_unlike_sites_e": {"O1": -1.67, "O2": -1.65, "O3": -1.62, "O4": -1.63, "O5": -1.64, "O6": -1.61, "O7": -1.65, "O8": -1.64, "O9": -1.64, "O10": -1.63, "O11": -1.63, "O12": -1.63, "O13": -1.63, "O14": -1.64, "O15": -1.64, "O16": -1.65, "O17": -1.65, "O18": -1.63, "O19": -1.63, "O20": -1.64, "O21": -1.38, "O22": -1.64}, "mean_basin_volumes_Å3": {"Li": 2.9, "Sr": 16.8, "H": 3.4, "B": 1.3, "O": 14.4}}, "structure": {"cell": {"a": 6.483, "b": 8.463, "c": 14.874, "alpha": 101.26, "beta": 93.97, "gamma": 90.54}, "sites": [["Li", "2i", 0.3527, 0.6848, 0.974], ["Sr", "2i", 0.0405, 0.5989, 0.7681], ["Sr", "2i", 0.1195, 0.0727, 0.7202], ["Sr", "2i", 0.3556, 0.0251, 0.1186], ["Sr", "2i", 0.4874, 0.619, 0.3954], ["H", "2i", 0.431, 0.0114, 0.5604], ["B", "2i", 0.0394, 0.6806, 0.0775], ["B", "2i", 0.0601, 0.3193, 0.5614], ["B", "2i", 0.1207, 0.9327, 0.9253], ["B", "2i", 0.1585, 0.2355, 0.3965], ["B", "2i", 0.2081, 0.7073, 0.5639], ["B", "2i", 0.2358, 0.3441, 0.0412], ["B", "2i", 0.3237, 0.3528, 0.8792], ["B", "2i", 0.3605, 0.7328, 0.1966], ["B", "2i", 0.3686, 0.9916, 0.3268], ["B", "2i", 0.464, 0.4469, 0.19], ["B", "2i", 0.4724, 0.2752, 0.3198], ["O", "1a", 0, 0, 0], ["O", "2i", 0.0247, 0.3431, 0.0164], ["O", "2i", 0.0274, 0.9106, 0.8393], ["O", "2i", 0.0714, 0.7517, 0.6288], ["O", "2i", 0.0964, 0.3232, 0.8575], ["O", "2i", 0.1198, 0.3447, 0.6504], ["O", "2i", 0.1506, 0.6939, 0.4709], ["O", "2i", 0.1997, 0.3102, 0.495], ["O", "2i", 0.206, 0.0671, 0.3808], ["O", "2i", 0.2439, 0.7076, 0.0989], ["O", "2i", 0.2625, 0.3259, 0.3385], ["O", "2i", 0.2692, 0.866, 0.2539], ["O", "2i", 0.2976, 0.335, 0.1296], ["O", "2i", 0.3188, 0.896, 0.9474], ["O", "2i", 0.3489, 0.5863, 0.2318], ["O", "2i", 0.372, 0.5136, 0.865], ["O", "2i", 0.3727, 0.343, 0.9771], ["O", "2i", 0.4081, 0.6751, 0.5837], ["O", "2i", 0.4281, 0.2266, 0.8212], ["O", "2i", 0.4378, 0.6319, 0.7403], ["O", "2i", 0.4768, 0.0879, 0.6151], ["O", "2i", 0.489, 0.1049, 0.2866]], "relaxed_in": "r²SCAN", "starting_structure": "a calculated one from the Materials Project"}, "ground_state": {"method": "r²SCAN", "program": "our DFT code", "energy_above_hull_meV_per_atom": 0, "magnetic_order": "none"}, "run_times": {"this_property": ["Our DFT code, r²SCAN single point with Bader charges (77 atoms, 48 k-points): 74 s on 16 vCPUs (AMD EPYC)."]}}